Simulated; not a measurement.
{"formula": "TlGeI3", "space_group": "Pnma", "property": "spin–orbit splittings at the band edges", "method": {"name": "r²SCAN with spin–orbit coupling", "program": "dft", "known_error": "In our tests on 11 semiconductors with no atom heavier than tellurium, r²SCAN's split-off energies were typically 5% under the measured ones (in Carrier and Wei, arXiv:cond-mat/0403409), while its gaps are usually too narrow, and its spin splittings have had only one test against measurement (Sakano et al., arXiv:1205.3005)."}, "notes": ["The bands, and so the gap, were made self-consistent with spin–orbit coupling, with no atom moved.", "The crystal has an inversion, which with time reversal keeps every level twofold, so no band's spins are split.", "Coordinates of k are in the reciprocal axes of the conventional cell.", "The remaining notes are on the crystal's structure and ground state.", "Without spin–orbit coupling, the gap in r²SCAN+rVV10 of a halide of Tl or Pb is typically about 10% too narrow.", "With spin–orbit coupling a gap in r²SCAN+rVV10 is usually too narrow, so it needn't be nearer the real one than the gap without."], "caution": "The crystal's structure or ground state is in some doubt; see the notes after the results.", "values": {"r²SCAN_gap_without_the_coupling_eV": 2.12, "r²SCAN_gap_with_the_coupling_eV": 1.94, "valence_top_at": "near k = (0, 0.17, 0)", "conduction_bottom_at": "near k = (0, 0.5, 0.37)", "valence_spin_splitting_meV": 0, "valence_spin_splitting_coefficient_α_eV_Å": 0, "conduction_spin_splitting_meV": 0, "conduction_spin_splitting_coefficient_α_eV_Å": 0}, "structure": {"cell": {"a": 10.13, "b": 4.364, "c": 16.224}, "sites": [["Tl", "4c", 0.0629, 0.25, 0.172], ["Ge", "4c", 0.3375, 0.25, 0.9406], ["I", "4c", 0.2083, 0.25, 0.7853], ["I", "4c", 0.3364, 0.25, 0.5082], ["I", "4c", 0.4788, 0.25, 0.114]], "relaxed_in": "r²SCAN+rVV10", "starting_structure": "a calculated one from the Materials Project"}, "ground_state": {"method": "r²SCAN+rVV10", "program": "dft", "energy_above_hull_meV_per_atom": 0, "magnetic_order": "none"}, "notes_on_the_results": {"notes": ["Without the coupling, neither edge is a threefold level that lies clear of the other bands, so no split-off energy is given.", "The remaining notes are on the crystal's structure and ground state.", "Only estimates put some other structures of this formula higher, so one may still be lower. They rest partly on a stored DFT result in the DFT code's r²SCAN, shifted by a fit to the scale of the DFT code's r²SCAN+rVV10, and partly on a structure that a learned potential relaxed, and DFT didn't.", "The ground state's band edges weren't searched for again with spin–orbit coupling, so its gap with that may be too wide."]}, "run_times": {"this_property": ["r²SCAN single point, 2 runs (20 atoms): 14 s (16 k-points) and 23 s (60 k-points) on 4 vCPUs (AMD EPYC).", "r²SCAN single point with band energies, 2 runs (20 atoms, 16 k-points): 15 s (bands at 25 k-points) and 20 s (bands at 38 k-points) on 16 vCPUs (AMD EPYC).", "r²SCAN single point with band energies (20 atoms, 16 k-points, bands at 7 k-points): 23 s on 4 vCPUs (AMD EPYC).", "r²SCAN+SOC single point with band energies (20 atoms, 16 k-points, with a search for the band edges over many further k-points): 38 s on 16 vCPUs (AMD EPYC).", "Together these used 23 vCPU-minutes."]}}